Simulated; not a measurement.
{"formula": "K6CuSi2O8", "space_group": "P-1", "property": "band gap", "method": {"name": "HSE06, without phonons or spin–orbit coupling", "program": "dft", "known_error": "In our tests on nine magnetic oxides of copper, HSE06's gap was always wider than the measured one, by 1.4 eV on average."}, "notes": ["Whether the gap is direct is judged in the zone of the magnetic cell, which is twice as large as the crystal's primitive cell and folds its bands.", "Excitations within a partly filled d shell can absorb light far below this gap.", "The remaining notes are on the crystal's structure and ground state.", "r²SCAN can choose the wrong magnetic order, or give one to a crystal that really has none."], "values": {"band_gap_eV": 3.8, "gap_type": "indirect, but nearly direct", "least_direct_gap_eV": 3.81, "sizes_of_the_largest_moments_within_atomic_spheres_μB": {"Cu": 0.68}}, "structure": {"cell": {"a": 6.17, "b": 6.675, "c": 7.499, "alpha": 83.28, "beta": 87.48, "gamma": 69.87}, "sites": [["K", "2i", 0.1996, 0.1953, 0.5255], ["K", "2i", 0.2738, 0.3137, 0.0597], ["K", "2i", 0.3462, 0.6701, 0.3347], ["Cu", "1a", 0, 0, 0], ["Si", "2i", 0.2186, 0.7399, 0.7685], ["O", "2i", 0.0191, 0.0423, 0.2526], ["O", "2i", 0.1677, 0.5318, 0.7144], ["O", "2i", 0.254, 0.7291, 0.9895], ["O", "2i", 0.4363, 0.7754, 0.6579]], "relaxed_in": "r²SCAN", "starting_structure": "a calculated one from the Materials Project"}, "ground_state": {"method": "r²SCAN", "program": "dft", "energy_above_hull_meV_per_atom": 0, "band_gap_eV": 1.69, "magnetic_order": "antiferromagnetic"}, "run_times": {"this_property": ["HSE06 single point with band energies (34 atoms, 12 k-points, bands at 6 k-points, spin-polarised): 73 s on 16 vCPUs (AMD EPYC)."]}}